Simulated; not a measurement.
{"formula": "Mg2Mn3O7", "space_group": "P-1", "property": "magnetic ground state among collinear orders", "method": {"name": "r²SCAN+U (U = 1.7 eV on Mn)", "program": "dft", "known_error": "On oxides and halides with a U in our tests, it told rightly whether a magnet has a net moment or is an antiferromagnet in 158 of 184, missed measured ordered moments by 0.3 μB on average, and gave an order to 10 of 11 that really have none. Its competing phases and elements may have used any of our builds. Put on one zero, their energies agreed within 0.13 meV per atom in nine of ten, but about one magnetic run in fifty ended in another state."}, "notes": ["The moments are spins alone, and a site's is that within a sphere whose radius is about 0.4 of its atom's shortest bond.", "A label such as Mn1 counts that element's sites, in the structure's order.", "In our tests on oxides, the gap in r²SCAN with a U missed measured ones by 0.5 eV on average, and was about as often too wide as too narrow."], "caution": "Some of these results are doubtful; see the notes after them.", "values": {"magnetic_order": "antiferromagnetic", "kind_of_order_is_decided_in_this_method": true, "net_moment_μB_per_formula_unit": 0.0, "site_moments_μB": {"Mn1": [3.25, -3.25], "Mn2": [3.22, -3.22], "Mn3": [2.65, -2.65], "O2": [0.06, -0.06], "O5": [0.03, -0.03], "O7": [0.04, -0.04]}, "list_of_orders": [{"order": "spins opposed in all of the Mn1–Mn2 pairs at 2.91 Å, all of the Mn1–Mn3 pairs at 2.91 Å, none of the Mn3–Mn3 pairs at 2.92 Å, half of the Mn1–Mn2 pairs at 5.06 Å and all at 5.10 Å", "energy_meV_per_magnetic_atom": -6.3}, {"order": "spins opposed in all of the Mn1–Mn2 pairs at 2.91 Å, all of the Mn1–Mn3 pairs at 2.91 Å, none of the Mn3–Mn3 pairs at 2.92 Å, all of the Mn1–Mn2 pairs at 5.06 Å and all at 5.10 Å", "energy_meV_per_magnetic_atom": -5.4}, {"order": "spins opposed in none of the Mn1–Mn2 pairs at 2.91 Å, all of the Mn1–Mn3 pairs at 2.91 Å, none of the Mn3–Mn3 pairs at 2.92 Å, half of the Mn1–Mn2 pairs at 5.06 Å and all at 5.10 Å", "energy_meV_per_magnetic_atom": -4.9}, {"order": "the ground state's order (spins opposed in all of the Mn1–Mn2 pairs at 2.91 Å, all of the Mn1–Mn3 pairs at 2.91 Å, all of the Mn3–Mn3 pairs at 2.92 Å, all of the Mn1–Mn2 pairs at 5.06 Å and none at 5.10 Å)", "energy_meV_per_magnetic_atom": -4.6}, {"order": "parallel spins", "energy_meV_per_magnetic_atom": 0}]}, "structure": {"cell": {"a": 6.024, "b": 6.471, "c": 7.727, "alpha": 114.34, "beta": 98.19, "gamma": 104.45}, "sites": [["Mg", "2i", 0.1606, 0.1617, 0.4363], ["Mg", "2i", 0.3215, 0.1939, 0.0334], ["Mn", "2i", 0.0792, 0.5831, 0.7264], ["Mn", "2i", 0.2238, 0.7142, 0.1433], ["Mn", "2i", 0.3588, 0.86, 0.5786], ["O", "2i", 0.0837, 0.7969, 0.3769], ["O", "2i", 0.0994, 0.3754, 0.0888], ["O", "2i", 0.168, 0.9243, 0.7561], ["O", "2i", 0.2299, 0.5241, 0.5181], ["O", "2i", 0.3498, 0.6372, 0.9328], ["O", "2i", 0.352, 0.0658, 0.2319], ["O", "2i", 0.463, 0.1818, 0.6137]], "relaxed_in": "r²SCAN+U (U = 1.7 eV on Mn)", "starting_structure": "a calculated one from the Materials Project"}, "ground_state": {"method": "r²SCAN+U", "program": "dft", "energy_above_hull_meV_per_atom": 51}, "notes_on_the_results": {"notes": ["By their coarse meshes of k-points, the list's energies can be several meV off.", "Spins are opposed in all of the Mn1–Mn3 pairs at 2.84 Å and in all of the Mn1–Mn2 pairs at 2.90 Å.", "This is the lowest state found from 43 collinear starts. The list's distances and energies, per Mn, are from rougher runs with fewer k-points, on the structure relaxed from parallel spins. With the two compared states relaxed and with the full k-points, this state lies 11.0 meV per Mn below parallel spins. The order that is lowest in the list ends 0.8 meV per Mn above this one. The list leaves out further states, from −4.0 up.", "The electrons with a U may settle in several states, and this is the lowest that a search found in this cell."]}}